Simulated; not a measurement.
{"formula": "PuGa3", "space_group": "R-3m", "property": "Bader charges", "method": {"name": "r²SCAN, with Bader's analysis of the density", "program": "our DFT code", "known_error": "In our tests on over 100 crystals, our DFT code's and VASP's mean charges of an element differed by 0.01 e in the median, and by about 0.3 e at most, in perchlorates, where our DFT code's match a calculation with all the electrons."}, "notes": ["Sites are numbered by element in the order of the structure's list, and are given only where an element's atoms differ by 0.05 e or more.", "A Bader charge is not an oxidation state: in a salt it's usually smaller, and in an alloy it also counts how the atoms share the space.", "Our own script averages the atoms' charges, and gives any maximum of the density on a bond between two like atoms of a non-metal or metalloid to those atoms.", "Electrons between the atoms, as in an electride, count as an atom's unless the density has a maximum there.", "The values leave out spin–orbit coupling.", "The remaining notes are on the crystal's structure and ground state.", "A partly filled 5f shell has several states in r²SCAN, and a calculation can end in one that is up to 0.1 eV per atom above the lowest, with another gap and another ranking of the magnetic orders. In our tests, r²SCAN's volumes for metals with moments on plutonium ran from 6% too small to 10% too large.", "The ground state's moments on plutonium are the spins alone, without the orbital moments that spin–orbit coupling brings. The real moments on plutonium, and their order, may be quite different, and in many such metals they vanish.", "DFT can miss strong correlation in the 5f bands of plutonium, so the real states at the Fermi level may be quite different.", "r²SCAN can give a metal moments that are too large, or that the real one lacks, and can choose the wrong order."], "caution": "The crystal's structure or ground state is in some doubt; see the notes after the results.", "structure": {"cell": {"a": 6.196, "c": 28.022}, "sites": [["Pu", "6c", 0, 0, 0.1306], ["Pu", "6c", 0, 0, 0.2877], ["Ga", "18h", 0.144, 0.856, 0.4573], ["Ga", "18h", 0.1631, 0.8369, 0.0419]], "relaxed_in": "r²SCAN", "starting_structure": "a calculated one from the Materials Project"}, "values": {"mean_charges_e": {"Pu": 1.11, "Ga": -0.37}, "charges_of_unlike_sites_e": {"Ga1": -0.41, "Ga2": -0.33}, "mean_basin_volumes_Å3": {"Pu": 21.2, "Ga": 18.8}}, "ground_state": {"method": "r²SCAN", "program": "our DFT code", "energy_above_hull_meV_per_atom": 8, "magnetic_order": "antiferromagnetic"}, "notes_on_the_results": {"notes": ["The remaining notes are on the crystal's structure and ground state.", "The crystal lies 8 meV per atom above another structure of this formula, one from the Materials Project in space group P6_3/mmc.", "In its magnetic order, a distortion strains the crystal by up to 1.1% and shifts atoms by up to 0.06 Å, which is averaged out in the structure that is given."]}, "run_times": {"this_property": ["Our DFT code, r²SCAN single point with Bader charges (32 atoms, 160 k-points, spin-polarised): 8.8 min on 16 vCPUs (AMD EPYC)."]}}